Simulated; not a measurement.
{"material": "amorphous Si₇₁Zn₂₉ oxide", "family": "silicate glasses and oxynitrides", "design": {"base": "Si", "second": "Zn", "second_percent": 29, "third": null, "third_percent": 0, "fourth": null, "fourth_percent": 0, "nitrogen": 0}, "nominal_atomic_percent": {"O": 63.1, "Si": 26.2, "Zn": 10.7}, "method": "One cell of this glass, which learned potentials quenched from the melt and DFT then relaxed. One cell's values scatter about the glass's. Springs kept the hot anions from pairing. So fast a quench leaves more disorder than a real glass has, and the composition may really crystallise or unmix. VASP then calculated the cells in r²SCAN+rVV10 at one k-point, without spin. A cell counts as relaxed if no force is over 0.15 eV/Å. A learned potential proposes how the ions follow a strain or a field, and directions in which it slides are pinned. That can leave one cell's modulus a fifth too high. The moduli are Voigt's averages, an upper bound. Neighbours are counted within 1.32 times the cation's usual distance to its three nearest anions, and their means are over the cations. The mean bond length averages each kind of bond's median. The formation energy is from the elements' crystals and molecules, whose runs had their own cutoff and k-meshes, with no correction. The electrons' responses are plain r²SCAN's. The spectrum is of independent electrons on a finer mesh, with the empty bands raised by HSE06's shift. Tauc's line is fitted where α is 30,000 to 200,000 per cm, and no gap is given where it ends well below the cells' lowest transitions. The index is at 633 nm, from ε∞ in a finite field, with that spectrum's dispersion.", "check_against_measurements": {"summary": "Against measurements on dense films and bulk glasses of oxides and oxynitrides, this method's mean error, and its root-mean-square error in a change, were: density 1% low and 5% (45 cases); Young's modulus 18% low and 21% (29 cases); index 1% high and 3% (34 cases); dielectric constant κ 3% low and 37% (76 cases); Tauc gap 13% low and 23% (31 cases, and 1 with no value). Over amorphous materials of all sorts, they were 1% high and 2% for 50 bond lengths, and 1% high and 13% for 53 coordination numbers. No formation energy or thermal conductivity was compared.", "properties": {"density": {"bar": "met", "least_change_taken_as_resolved": "12%"}, "Young's modulus": {"bar": "missed, with an error in a change of 21% (23% among films), against a bar of 11% and 64% for predicting no change", "least_change_taken_as_resolved": "26%"}, "refractive index": {"bar": "missed, with an error in a change of 4.1% among films, against a bar of 3.5% and 19% for predicting no change", "least_change_taken_as_resolved": "7%"}, "dielectric constant κ": {"bar": "missed, with an error in a change of 37% (45% among films), against a bar of 15% and 90% for predicting no change", "least_change_taken_as_resolved": "57%"}, "Tauc gap": {"bar": "missed, with an error in a change of 23%, against a bar of 9% and 39% for predicting no change", "least_change_taken_as_resolved": "26%"}, "mean bond length": {"bar": "missed, with an error in a change of 2.7% among films, against a bar of 2% and 22% for predicting no change", "least_change_taken_as_resolved": "4%"}, "mean coordination number": {"bar": "missed, with an error in a change of 13% (15% among films), against a bar of 10% and 69% for predicting no change", "least_change_taken_as_resolved": "17%"}}}, "atoms_in_the_cell": {"O": 62, "Si": 26, "Zn": 10}, "density_g_per_cm3": 2.732, "youngs_modulus_gpa": 63.227, "mean_coordination": 3.972, "mean_bond_length_angstrom": 1.716, "formation_energy_ev_per_atom": -2.631, "static_dielectric_constant": 5.147, "refractive_index": 1.531, "tauc_gap_ev": 4.589, "bulk_modulus_gpa": 38.081, "shear_modulus_gpa": 25.843, "electronic_dielectric_constant": 2.311, "hse06_gap_between_levels_at_gamma_ev": 4.248, "failures": [], "structure_from_the_learned_potential": {"cubic_cell_side_angstrom": 11.365, "positions_angstrom": {"O": [[3.926, 9.33, 2.69], [10.302, 5.862, 9.983], [6.828, 2.532, 0.473], [11.111, 8.751, 5.524], [10.215, 4.328, 7.61], [2.358, 11.107, 1.884], [10.974, 3.872, 0.394], [5.117, 7.6, 4.212], [6.235, 5.92, 11.073], [7.071, 2.775, 4.865], [7.578, 3.064, 8.877], [6.505, 9.232, 2.506], [6.54, 5.519, 8.616], [0.935, 7.948, 0.239], [3.134, 1.937, 10.9], [9.524, 1.753, 7.604], [8.584, 4.722, 0.13], [8.477, 0.846, 9.922], [3.39, 9.611, 9.387], [10.419, 2.958, 5.431], [3.936, 8.07, 7.419], [0.646, 2.496, 7.63], [11.073, 3.93, 3.07], [2.748, 5.574, 7.919], [2.536, 3.212, 2.387], [5.053, 3.522, 9.686], [8.067, 7.346, 9.714], [6.736, 4.685, 1.88], [5.118, 0.965, 9.32], [3.617, 5.504, 3.43], [0.965, 10.112, 10.13], [5.465, 7.832, 9.558], [2.124, 9.768, 4.986], [7.246, 10.69, 0.329], [0.122, 1.641, 1.643], [4.207, 4.788, 1.022], [3.185, 2.513, 8.209], [2.047, 0.341, 8.421], [10.498, 5.582, 5.302], [1.794, 5.708, 1.549], [3.883, 3.338, 5.236], [6.148, 5.243, 4.46], [8.678, 4.447, 3.924], [3.944, 0.546, 3.805], [5.265, 7.065, 1.742], [10.36, 9.793, 0.479], [9.603, 6.852, 7.618], [7.62, 0.17, 2.851], [7.153, 0.741, 7.656], [10.491, 8.402, 9.597], [10.574, 6.28, 1.226], [2.124, 1.28, 5.909], [4.815, 0.529, 6.585], [8.075, 5.05, 6.276], [4.166, 6.017, 5.941], [0.762, 7.779, 2.855], [5.182, 11.348, 1.578], [1.849, 7.345, 6.039], [5.653, 3.603, 7.144], [1.389, 9.398, 7.587], [8.981, 2.85, 1.896], [5.67, 9.977, 8.167]], "Si": [[11.347, 9.053, 10.844], [4.742, 6.029, 4.463], [9.547, 5.51, 6.762], [7.736, 3.678, 1.034], [10.686, 2.984, 1.732], [5.654, 0.2, 7.914], [6.701, 10.715, 1.853], [1.238, 8.899, 6.063], [3.105, 6.754, 6.934], [10.116, 5.206, 0.072], [8.218, 1.607, 8.537], [4.615, 8.844, 8.651], [6.58, 6.682, 9.728], [9.6, 7.123, 9.238], [1.953, 10.179, 8.881], [5.597, 5.601, 1.123], [1.995, 1.63, 7.461], [5.225, 8.3, 2.77], [10.202, 4.178, 4.38], [0.71, 6.903, 1.461], [3.867, 11.011, 2.461], [4.015, 2.261, 9.646], [10.566, 2.844, 7.072], [7.388, 4.38, 4.943], [3.002, 4.743, 2.114], [6.216, 3.926, 8.592]], "Zn": [[3.336, 11.167, 5.511], [6.599, 0.978, 10.854], [9.084, 10.87, 11.134], [3.683, 4.152, 6.974], [1.741, 9.506, 3.027], [1.948, 1.633, 1.016], [2.864, 2.305, 4.097], [5.352, 2.248, 5.734], [11.342, 7.204, 4.522], [7.775, 1.877, 3.361]]}}, "structure_relaxed_by_dft": {"cubic_cell_side_angstrom": 11.303, "positions_angstrom": {"O": [[3.888, 9.266, 2.671], [10.266, 5.855, 9.904], [6.761, 2.505, 0.483], [11.001, 8.732, 5.517], [10.191, 4.336, 7.568], [2.334, 11.048, 1.863], [10.939, 3.844, 0.354], [5.087, 7.536, 4.186], [6.213, 5.843, 11.006], [7.053, 2.722, 4.836], [7.573, 3.074, 8.829], [6.468, 9.144, 2.471], [6.518, 5.517, 8.541], [0.953, 7.92, 0.216], [3.111, 1.941, 10.839], [9.502, 1.754, 7.556], [8.544, 4.679, 0.096], [8.5, 0.889, 9.916], [3.342, 9.545, 9.404], [10.406, 2.964, 5.39], [3.879, 8.04, 7.407], [0.678, 2.5, 7.593], [11.022, 3.921, 3.021], [2.722, 5.533, 7.924], [2.477, 3.173, 2.379], [5.048, 3.524, 9.627], [8.023, 7.331, 9.684], [6.713, 4.655, 1.884], [5.103, 0.965, 9.283], [3.561, 5.469, 3.411], [0.927, 10.147, 10.113], [5.404, 7.777, 9.554], [2.097, 9.703, 4.986], [7.215, 10.575, 0.277], [0.102, 1.594, 1.609], [4.181, 4.701, 1.017], [3.203, 2.503, 8.148], [2.087, 0.331, 8.348], [10.433, 5.583, 5.251], [1.779, 5.677, 1.518], [3.854, 3.341, 5.195], [6.092, 5.177, 4.441], [8.627, 4.419, 3.884], [3.94, 0.531, 3.78], [5.188, 7.0, 1.706], [10.315, 9.743, 0.568], [9.543, 6.859, 7.567], [7.602, 0.151, 2.78], [7.149, 0.716, 7.667], [10.422, 8.415, 9.569], [10.505, 6.255, 1.206], [2.124, 1.274, 5.844], [4.805, 0.518, 6.551], [8.04, 5.017, 6.24], [4.117, 5.996, 5.927], [0.746, 7.754, 2.829], [5.157, 11.258, 1.532], [1.792, 7.293, 6.04], [5.653, 3.578, 7.082], [1.342, 9.33, 7.596], [8.941, 2.827, 1.861], [5.622, 9.914, 8.159]], "Si": [[11.283, 9.044, 10.821], [4.692, 5.969, 4.451], [9.504, 5.508, 6.72], [7.693, 3.65, 1.015], [10.641, 2.961, 1.697], [5.642, 0.191, 7.885], [6.675, 10.619, 1.805], [1.191, 8.844, 6.064], [3.052, 6.717, 6.93], [10.072, 5.178, 0.043], [8.217, 1.612, 8.514], [4.564, 8.791, 8.649], [6.547, 6.65, 9.684], [9.552, 7.127, 9.187], [1.924, 10.135, 8.867], [5.558, 5.535, 1.111], [2.014, 1.625, 7.401], [5.177, 8.229, 2.742], [10.157, 4.173, 4.336], [0.705, 6.877, 1.436], [3.849, 10.942, 2.43], [4.009, 2.266, 9.596], [10.539, 2.851, 7.031], [7.346, 4.335, 4.918], [2.964, 4.697, 2.094], [6.21, 3.922, 8.53]], "Zn": [[3.345, 11.069, 5.486], [6.568, 0.953, 10.795], [9.081, 10.855, 11.125], [3.672, 4.134, 6.945], [1.706, 9.474, 3.024], [1.928, 1.604, 0.991], [2.811, 2.284, 4.089], [5.315, 2.228, 5.675], [11.185, 7.22, 4.457], [7.769, 1.852, 3.319]]}}, "run_times": ["melt and quench on the learned potential PET-MAD-S 1.6 (with VASP's single points, to correct its pressure), 6 runs (98 to 100 atoms): 5,827 to 8,968 s each on 4 vCPUs (AMD EPYC).", "r²SCAN+rVV10 relaxation in VASP, 6 runs (98 to 100 atoms): 526 to 1,661 s each on 16 vCPUs (AMD EPYC, Intel Xeon).", "r²SCAN response to a field in VASP, 4 runs (98 to 100 atoms): 959 to 1,743 s each on 16 vCPUs (AMD EPYC, Intel Xeon).", "r²SCAN+rVV10 force constants in VASP, 4 runs (98 to 100 atoms): 1,171 to 1,593 s each on 16 vCPUs (AMD EPYC, Intel Xeon).", "r²SCAN+rVV10 elastic constants in VASP, 6 runs (98 to 100 atoms): 1,760 to 3,809 s each on 16 vCPUs (AMD EPYC, Intel Xeon).", "HSE06 levels in VASP, 4 runs (98 to 100 atoms): 145 to 299 s each on 16 vCPUs (AMD EPYC, Intel Xeon).", "r²SCAN optical spectrum in VASP, 4 runs (98 to 100 atoms): 578 to 855 s each on 16 vCPUs (AMD EPYC, Intel Xeon).", "r²SCAN response to a field in VASP (again, by damped steps, as the Born charges had missed their sum rule) (100 atoms): 2,779 s on 16 vCPUs (AMD EPYC)."]}